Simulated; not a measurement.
{"formula": "Tl2CaCdF6", "space_group": "P4/mmm", "property": "orbital make-up of the electronic states", "method": {"name": "r²SCAN, with Löwdin's projections of the states", "program": "our DFT code", "known_error": "In our tests on 61 crystals, our DFT code and VASP agreed within 0.05 eV on a centre and 1 point on a share nine times in ten, but another choice of orbitals often changes a share by 10 to 60% of itself, and typically moves a centre by 0.1 eV, or by 0.3 for an early metal's d and 0.7 for a metal's p."}, "notes": ["Our DFT code projects the states on free atoms' orbitals, made orthogonal by Löwdin's method, and our own script averages over energy, so counts and shares are approximate.", "A shell's centre is the mean energy of the middle 80% of its filled states, over all its element's atoms, and its marks are the means around their 10% and 90% points. Its count includes its share of the bonds, so a formally empty shell has one too.", "What a shell has below the lowest energy that is counted, as in the 2s bands of N, O and F, is left out, so its count can be short.", "In our tests against measurement (in arXiv:1505.05245 and arXiv:2007.11150), r²SCAN put the d states of Zn and Cd 1.6 to 3.2 eV too high.", "Energies are from the valence-band top, and states are counted down to −12 eV, or −17 for Tl 6s and Cd 4d. A shell may have gaps between its marks, so its centre is a mean and needn't be a level. Weight in a distant band can pull a mark far out, and the centre too.", "The shares of the highest filled and the lowest empty state are means over any states that are degenerate with them. Those within 0.3 eV can differ, since a flatter band nearby can outweigh that state.", "The rest of the states lies in shells that aren't named, such as most elements' outer s, or in no orbital, as between the atoms. Most metals' empty p shells aren't projected on, so their neighbours' counts and shares take in part of that weight.", "The empty d shell of Ca is projected on for the shares, and not for the counts.", "The d shell of Ca is wide enough to take in part of the neighbours' states, so its weight in the filled states can be too high.", "These states are calculated without spin–orbit coupling, which would split Tl 6p.", "The remaining notes are on the crystal's structure and ground state.", "Without spin–orbit coupling, the gap in r²SCAN of a halide of Tl or Pb is typically about 10% too narrow.", "With spin–orbit coupling a gap in r²SCAN is usually too narrow, so it needn't be nearer the real one than the gap without."], "structure": {"cell": {"a": 4.43, "c": 8.839}, "sites": [["Tl", "2g", 0, 0, 0.2555], ["Ca", "1c", 0.5, 0.5, 0], ["Cd", "1d", 0.5, 0.5, 0.5], ["F", "2e", 0, 0.5, 0.5], ["F", "2f", 0, 0.5, 0], ["F", "2h", 0.5, 0.5, 0.2519]], "relaxed_in": "r²SCAN", "starting_structure": "a calculated one from the Alexandria database"}, "values": {"filled_shells": {"Tl 6s": {"electrons_per_atom": 1.9, "centre_eV": -2.11, "lower_mark_eV": -3.6, "upper_mark_eV": -0.4}, "Tl 6p": {"electrons_per_atom": 0.4, "centre_eV": -2.32, "lower_mark_eV": -3.8, "upper_mark_eV": -1.5}, "Cd 4d": {"electrons_per_atom": 9.9, "centre_eV": -5.09, "lower_mark_eV": -5.9, "upper_mark_eV": -2.2}, "F 2p": {"electrons_per_atom": 5.7, "centre_eV": -1.93, "lower_mark_eV": -3.6, "upper_mark_eV": -0.9}}, "shares_within_0.3_eV_of_the_valence_band_top_percent": {"F 2p": 68, "Cd 4d": 20, "Tl 6s": 11, "the rest": 1}, "shares_within_0.3_eV_of_the_conduction_band_bottom_percent": {"Tl 6p": 69, "F 2p": 7, "Ca 3d": 3, "Tl 6s": 1, "the rest": 20}, "shares_of_the_highest_filled_state_percent": {"F 2p": 73, "Cd 4d": 27}, "shares_of_the_lowest_empty_state_percent": {"Tl 6p": 66, "F 2p": 6, "Ca 3d": 4, "Tl 6s": 1, "the rest": 23}}, "ground_state": {"method": "r²SCAN", "program": "our DFT code", "energy_above_hull_meV_per_atom": 25, "magnetic_order": "none"}, "run_times": {"this_property": ["Our DFT code, r²SCAN single point with density of states, 2 runs (10 atoms, 108 k-points, 1,183-point k-mesh for the density of states): 9 to 11 s each on 16 vCPUs (Intel Xeon).", "Of these, the runs added for the analysis of the shells (methods run: r²SCAN) used 2.9 vCPU-minutes.", "Of these, the runs added for the analysis of the band edges (methods run: r²SCAN) used 2.4 vCPU-minutes.", "A calculation may also rest on runs that weren't added for it."]}}